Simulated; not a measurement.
{"formula": "Ag2Ti4O9", "space_group": "C2/m", "property": "orbital make-up of the electronic states", "method": {"name": "r²SCAN, with Löwdin's projections of the states", "program": "our DFT code", "known_error": "In our tests on 61 crystals, our DFT code and VASP agreed within 0.05 eV on a centre and 1 point on a share nine times in ten, but another choice of orbitals often changes a share by 10 to 60% of itself, and typically moves a centre by 0.1 eV, or by 0.3 for an early metal's d and 0.7 for a metal's p."}, "notes": ["Our DFT code projects the states on free atoms' orbitals, made orthogonal by Löwdin's method, and our own script averages over energy, so counts and shares are approximate.", "A shell's centre is the mean energy of the middle 80% of its filled states, over all its element's atoms, and its marks are the means around their 10% and 90% points. Its count includes its share of the bonds, so a formally empty shell has one too.", "What a shell has below the lowest energy that is counted, as in the 2s bands of N, O and F, is left out, so its count can be short.", "Energies are from the valence-band top, and states are counted down to −12 eV. A shell may have gaps between its marks, so its centre is a mean and needn't be a level. Weight in a distant band can pull a mark far out, and the centre too.", "The shares of the highest filled and the lowest empty state are means over any states that are degenerate with them. Those within 0.3 eV can differ, since a flatter band nearby can outweigh that state.", "The rest of the states lies in shells that aren't named, such as most elements' outer s, or in no orbital, as between the atoms. Most metals' empty p shells aren't projected on, so their neighbours' counts and shares take in part of that weight.", "The remaining notes are on the crystal's structure and ground state.", "r²SCAN puts Cu's and Ag's filled d levels too high, so such a compound's gap is typically 0.8 to 1.5 eV too narrow, and can close."], "values": {"filled_shells": {"Ag 4d": {"electrons_per_atom": 9.8, "centre_eV": -2.25, "lower_mark_eV": -4.0, "upper_mark_eV": -0.9}, "Ti 3d": {"electrons_per_atom": 2.0, "centre_eV": -4.29, "lower_mark_eV": -5.8, "upper_mark_eV": -1.9}, "O 2p": {"electrons_per_atom": 4.9, "centre_eV": -3.66, "lower_mark_eV": -5.6, "upper_mark_eV": -1.7}}, "shares_within_0.3_eV_of_the_valence_band_top_percent": {"Ag 4d": 54, "O 2p": 34, "Ti 3d": 11, "the rest": 2}, "shares_within_0.3_eV_of_the_conduction_band_bottom_percent": {"Ti 3d": 89, "O 2p": 7, "the rest": 4}, "shares_of_the_highest_filled_state_percent": {"Ag 4d": 52, "O 2p": 38, "Ti 3d": 9, "the rest": 1}, "shares_of_the_lowest_empty_state_percent": {"Ti 3d": 97, "O 2p": 3}}, "structure": {"cell": {"a": 17.558, "b": 3.721, "c": 12.132, "beta": 110.05}, "sites": [["Ag", "4i", 0.0187, 0, 0.38], ["Ag", "4i", 0.0599, 0, 0.1582], ["Ti", "4i", 0.2564, 0, 0.8363], ["Ti", "4i", 0.3017, 0, 0.6085], ["Ti", "4i", 0.3454, 0, 0.3818], ["Ti", "4i", 0.3854, 0, 0.1441], ["O", "4i", 0.144, 0, 0.8439], ["O", "4i", 0.1873, 0, 0.6333], ["O", "4i", 0.229, 0, 0.421], ["O", "4i", 0.2708, 0, 0.2058], ["O", "4i", 0.3189, 0, 0.9815], ["O", "4i", 0.3437, 0, 0.7662], ["O", "4i", 0.3881, 0, 0.5505], ["O", "4i", 0.4306, 0, 0.3348], ["O", "4i", 0.4813, 0, 0.136]], "relaxed_in": "r²SCAN", "starting_structure": "a calculated one from the Materials Cloud three-dimensional crystals database, as copied in the data set Massive Atomic Diversity"}, "ground_state": {"method": "r²SCAN", "program": "our DFT code", "energy_above_hull_meV_per_atom": 20, "magnetic_order": "none"}, "run_times": {"this_property": ["Our DFT code, r²SCAN single point with density of states (30 atoms, 147 k-points, 1,125-point k-mesh for the density of states): 1.9 min on 16 vCPUs (AMD EPYC)."]}}